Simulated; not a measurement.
{"material": "amorphous Si₃₀Ge₂₈Se₃₇Te₅", "family": "infrared chalcogenide glasses", "design": {"base": "Se", "second": "Te", "second_percent": 5, "third": "Si", "third_percent": 30, "fourth": "Ge", "fourth_percent": 28}, "nominal_atomic_percent": {"Ge": 28.0, "Se": 37.0, "Si": 30.0, "Te": 5.0}, "method": "One cell of this glass, which learned potentials quenched from the melt and DFT then relaxed. One cell's values scatter about the glass's. The melts were cooled under a load, which was chosen to bring six trial glasses near their measured densities. So fast a quench leaves more disorder than a real glass has, and the composition may really crystallise or unmix. VASP then calculated the cells in r²SCAN+rVV10 at one k-point, without spin. A cell counts as relaxed if no force is over 0.15 eV/Å. A learned potential proposes how the ions follow a strain or a field, and directions in which it slides are pinned. That can leave one cell's modulus a fifth too high. The moduli are Voigt's averages, an upper bound. Neighbours are counted within 0.4 Å of the sum of their covalent radii but not across four-membered rings, and their means are over the atoms. The mean bond length averages each kind of bond's median. The formation energy is from the elements' crystals and molecules, whose runs had their own cutoff and k-meshes, with no correction. The electrons' responses are plain r²SCAN's. The spectrum is of independent electrons on a finer mesh, with the empty bands raised by HSE06's shift. Tauc's line is fitted where α is 100,000 to 400,000 per cm. The index is at 1550 nm, from that spectrum alone. The index leaves out the defects' absorption, below the Tauc gap or under 0.25 eV in r²SCAN. A nearly gapless cell's index can be a fifth from the others'.", "check_against_measurements": {"summary": "Against measurements on chalcogenide films and glasses, this method's mean error, and its root-mean-square error in a change, were: density 3% low and 4% (32 cases, and 1 with no value); Young's modulus 14% low and 20% (32 cases); index 7% high and 11% (18 cases); dielectric constant κ 4% high and 24% (8 cases, and 2 with no value); Tauc gap 22% low and 29% (27 cases). Over amorphous materials of all sorts, they were 1% high and 2% for 50 bond lengths, and 1% high and 13% for 53 coordination numbers. Between like materials the Tauc gap did no better than predicting no change. There were too few cases to judge dielectric constant κ. No formation energy or thermal conductivity was compared.", "properties": {"density": {"bar": "met", "least_change_taken_as_resolved": "10%"}, "Young's modulus": {"bar": "missed, with an error in a change of 20%, against a bar of 13% and 44% for predicting no change", "least_change_taken_as_resolved": "22%"}, "refractive index": {"bar": "missed, with an error in a change of 11%, against a bar of 3.5% and 22% for predicting no change", "least_change_taken_as_resolved": "13%"}, "mean bond length": {"bar": "missed, with an error in a change of 2.7% among films, against a bar of 2% and 22% for predicting no change", "least_change_taken_as_resolved": "4%"}, "mean coordination number": {"bar": "missed, with an error in a change of 13% (15% among films), against a bar of 10% and 69% for predicting no change", "least_change_taken_as_resolved": "17%"}}, "failed": {"Tauc gap, between like materials": "an error in a change of 29%, against a bar of 9% and 24% for predicting no change"}}, "atoms_in_the_cell": {"Ge": 28, "Se": 37, "Si": 30, "Te": 5}, "density_g_per_cm3": 3.965, "youngs_modulus_gpa": 37.205, "mean_coordination": 3.14, "mean_bond_length_angstrom": 2.396, "formation_energy_ev_per_atom": -0.094, "bulk_modulus_gpa": 23.507, "shear_modulus_gpa": 15.048, "failures": [], "structure_from_the_learned_potential": {"cubic_cell_side_angstrom": 13.945, "positions_angstrom": {"Ge": [[0.41, 7.674, 6.207], [1.899, 4.263, 4.753], [2.355, 13.815, 5.469], [3.125, 6.019, 3.506], [5.633, 1.486, 9.715], [11.73, 6.635, 1.914], [10.982, 12.886, 5.196], [11.24, 8.58, 3.355], [0.082, 6.315, 1.066], [3.166, 10.209, 6.93], [1.351, 10.594, 8.504], [12.059, 11.382, 13.116], [9.728, 1.397, 10.355], [9.195, 0.348, 6.225], [11.191, 13.082, 2.735], [7.858, 11.932, 10.709], [0.683, 4.422, 8.448], [13.468, 12.166, 2.298], [13.928, 5.191, 6.077], [7.749, 8.433, 12.581], [1.883, 7.65, 2.053], [6.054, 1.127, 12.139], [6.414, 13.215, 8.966], [2.33, 9.82, 3.229], [0.2, 1.896, 8.373], [12.785, 9.336, 5.089], [10.499, 3.839, 7.166], [0.899, 3.974, 1.064]], "Se": [[8.398, 10.654, 4.771], [6.495, 2.55, 0.043], [6.813, 5.957, 13.402], [4.85, 11.398, 3.605], [11.179, 1.482, 2.317], [4.271, 1.386, 2.689], [5.889, 3.678, 5.375], [8.268, 13.938, 12.111], [4.773, 7.642, 9.692], [11.714, 1.65, 7.71], [9.727, 10.875, 13.344], [10.124, 7.274, 5.077], [8.623, 4.684, 2.664], [6.91, 9.794, 7.886], [4.063, 0.144, 13.05], [7.558, 12.882, 1.682], [4.297, 7.285, 5.135], [13.262, 10.263, 0.889], [10.263, 6.779, 0.001], [8.575, 7.485, 10.446], [12.258, 13.728, 13.217], [13.229, 3.2, 13.441], [2.321, 11.558, 10.523], [7.475, 8.385, 2.112], [3.832, 4.863, 7.962], [3.295, 1.244, 9.141], [7.407, 6.34, 7.175], [1.495, 13.276, 1.534], [7.039, 3.333, 9.119], [9.152, 2.594, 5.504], [0.392, 11.051, 4.275], [5.135, 5.147, 2.519], [6.971, 0.142, 5.041], [13.731, 6.843, 12.717], [12.704, 4.788, 9.971], [12.773, 10.336, 11.159], [0.084, 1.198, 10.657]], "Si": [[0.434, 13.881, 6.899], [0.828, 2.765, 3.194], [4.597, 5.773, 0.421], [2.486, 8.62, 5.34], [13.426, 11.982, 7.933], [11.965, 0.227, 10.954], [12.068, 12.121, 9.879], [3.995, 12.05, 5.663], [10.556, 5.499, 3.679], [11.811, 10.987, 6.511], [5.467, 13.52, 6.746], [9.21, 9.752, 2.814], [8.878, 13.779, 8.553], [4.752, 9.665, 8.591], [3.778, 1.223, 6.881], [0.016, 4.716, 11.866], [2.102, 0.804, 3.205], [9.509, 11.683, 1.532], [9.869, 11.767, 9.209], [4.292, 2.007, 0.451], [12.551, 0.668, 5.715], [4.57, 11.471, 10.034], [3.727, 3.453, 6.151], [6.931, 7.736, 8.937], [11.864, 4.199, 5.133], [3.077, 3.99, 13.8], [8.355, 6.443, 1.205], [6.993, 12.13, 3.764], [12.599, 2.277, 4.002], [6.027, 4.558, 7.47]], "Te": [[2.474, 4.221, 11.355], [3.574, 8.015, 0.078], [0.434, 8.15, 8.789], [10.228, 9.637, 7.905], [5.929, 10.706, 12.107]]}}, "structure_relaxed_by_dft": {"cubic_cell_side_angstrom": 13.917, "positions_angstrom": {"Ge": [[0.457, 7.671, 6.117], [1.913, 4.241, 4.737], [2.315, 13.783, 5.489], [3.152, 5.979, 3.494], [5.678, 1.487, 9.71], [11.683, 6.666, 1.879], [10.944, 12.862, 5.167], [11.24, 8.601, 3.323], [0.062, 6.273, 1.095], [3.141, 10.169, 6.964], [1.281, 10.535, 8.481], [12.063, 11.293, 13.075], [9.747, 1.405, 10.31], [9.16, 0.319, 6.2], [11.181, 13.052, 2.703], [7.733, 11.847, 10.603], [0.704, 4.511, 8.456], [13.456, 12.13, 2.256], [0.007, 5.216, 6.021], [7.711, 8.487, 12.545], [1.856, 7.615, 2.095], [6.107, 1.072, 12.114], [6.58, 13.269, 8.862], [2.338, 9.846, 3.126], [0.215, 1.95, 8.362], [12.793, 9.342, 5.043], [10.482, 3.94, 7.106], [0.881, 3.947, 1.09]], "Se": [[8.372, 10.597, 4.775], [6.472, 2.546, 0.032], [6.762, 5.955, 13.32], [4.812, 11.383, 3.635], [11.203, 1.491, 2.267], [4.296, 1.354, 2.7], [5.916, 3.649, 5.422], [8.29, 13.828, 12.075], [4.769, 7.647, 9.692], [11.717, 1.795, 7.708], [9.726, 10.83, 13.346], [10.101, 7.243, 5.026], [8.642, 4.622, 2.603], [6.852, 9.853, 7.906], [4.081, 0.135, 13.011], [7.489, 12.813, 1.671], [4.297, 7.276, 5.137], [13.312, 10.2, 0.867], [10.219, 6.805, 13.873], [8.571, 7.548, 10.43], [12.251, 13.639, 13.192], [13.2, 3.148, 13.42], [2.145, 11.379, 10.578], [7.474, 8.328, 2.195], [3.806, 4.887, 7.939], [3.338, 1.221, 9.133], [7.393, 6.381, 7.146], [1.514, 13.257, 1.513], [6.985, 3.46, 9.252], [9.18, 2.549, 5.469], [0.427, 11.082, 4.244], [5.195, 5.131, 2.536], [6.941, 0.142, 5.03], [13.729, 6.818, 12.704], [12.638, 4.75, 9.972], [12.631, 10.205, 11.089], [0.094, 1.143, 10.624]], "Si": [[0.394, 13.881, 6.922], [0.835, 2.723, 3.198], [4.598, 5.74, 0.445], [2.511, 8.656, 5.267], [13.367, 11.952, 7.922], [11.93, 0.189, 10.921], [11.995, 12.054, 9.854], [3.954, 12.022, 5.701], [10.543, 5.479, 3.617], [11.779, 10.951, 6.467], [5.454, 13.494, 6.755], [9.205, 9.739, 2.803], [8.961, 13.723, 8.512], [4.707, 9.738, 8.696], [3.771, 1.242, 6.863], [13.912, 4.685, 11.858], [2.12, 0.785, 3.204], [9.474, 11.674, 1.542], [9.816, 11.654, 9.172], [4.277, 1.991, 0.46], [12.479, 0.715, 5.73], [4.42, 11.579, 10.115], [3.731, 3.461, 6.141], [6.914, 7.778, 8.915], [11.878, 4.242, 5.072], [3.052, 3.971, 13.797], [8.317, 6.421, 1.171], [6.969, 12.079, 3.774], [12.569, 2.27, 3.986], [6.028, 4.596, 7.505]], "Te": [[2.466, 4.204, 11.348], [3.614, 8.026, 0.191], [0.398, 8.07, 8.698], [10.24, 9.538, 7.852], [5.834, 10.635, 12.127]]}}, "run_times": ["melt and quench on a learned NEP in LAMMPS, and an anneal on PET-MAD-S 1.6, 6 runs (100 atoms): 1,369 to 1,398 s each on 4 vCPUs (AMD EPYC).", "r²SCAN+rVV10 relaxation in VASP, 6 runs (100 atoms): 238 to 586 s each on 16 vCPUs (AMD EPYC, Intel Xeon).", "r²SCAN response to a field in VASP, 4 runs (100 atoms): 908 to 4,188 s each on 16 vCPUs (AMD EPYC, Intel Xeon).", "r²SCAN+rVV10 force constants in VASP, 4 runs (100 atoms): 359 to 455 s each on 16 vCPUs (AMD EPYC, Intel Xeon).", "r²SCAN+rVV10 elastic constants in VASP, 6 runs (100 atoms): 606 to 1,511 s each on 16 vCPUs (AMD EPYC, Intel Xeon).", "HSE06 levels in VASP, 4 runs (100 atoms): 94 to 314 s each on 16 vCPUs (AMD EPYC, Intel Xeon).", "r²SCAN optical spectrum in VASP, 4 runs (100 atoms): 485 to 701 s each on 16 vCPUs (AMD EPYC)."]}